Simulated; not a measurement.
{"formula": "PrFeSi", "space_group": "P4/nmm", "property": "relaxed structure and formation energy", "method": {"name": "r²SCAN", "program": "our DFT code", "known_error": "On magnetic metals in our tests, it missed measured formation enthalpies by 0.08 eV per atom and volumes by 2% on average. Its competing phases and elements may have used one too. Put on one zero, their energies agreed within 0.13 meV per atom in nine of ten, but about one magnetic run in fifty ended in another state."}, "notes": ["A learned potential took the relaxation's first steps, and DFT finished it. No distortion of lower symmetry was looked for, except any that an order of spins or orbitals brings, so the crystal may be unstable against one.", "The hull is built from a list of measured and predicted phases of these elements, in the same method. Most of those were relaxed by a learned potential and then loosely by DFT, which in a few left the potential's cell as it was.", "The states at the Fermi level are averaged over about 0.1 eV.", "The formation energy is relative to double hcp Pr, ferromagnetic bcc Fe and diamond Si.", "Our list of phases has no other structure of this formula, so none was compared.", "Pr is calculated as trivalent, with its 4f electrons held in the core, so their moment and levels are left out. Its PAW file is pslibrary's, regenerated with an added f projector that was set by agreement with VASP.", "Holding 4f in the core leaves false steps in formation energy from one lanthanide to the next. The energy above the hull mostly cancels these steps. r²SCAN puts the magnetic metals Cr, Fe and Co too low in energy beside many of their compounds, so one that has been made can seem unstable, most of all where that element is among its competing phases. In our tests, the formation energies of CoSb, Co₂P, Zr₂Co, HfCo₂, FeGe, FeSi and Cr₃Si lay about 0.1 to 0.2 eV per atom above measured ones, but those of Pt's alloys with Cr or Fe (CrPt₃, FePt, FePt₃ and Fe₃Pt) lay about as far below. A frozen 4f shell overstates the lanthanides' contraction. In our r²SCAN tests against measured cells, insulators' volumes were typically 2% too large with Pr or Nd and 1 to 2% too small with Dy to Tm, against 0.5% too large with Y, La or Lu.", "r²SCAN can give a metal moments that are too large, or that the real one lacks, and can choose the wrong order."], "caution": "Some of these results are doubtful; see the notes after them.", "values": {"formation_energy_eV_per_atom": -0.469, "energy_above_hull_meV_per_atom": 70, "band_gap_eV": 0.0, "states_at_fermi_level_per_eV_per_atom": 0.68, "unenhanced_sommerfeld_coefficient_mJ_per_K2_per_mol_of_atoms": 1.61, "density_g_per_cm3": 6.2, "volume_Å3_per_atom": 20.07, "magnetic_order_without_4f_moments": "antiferromagnetic", "kind_of_order_is_decided_in_this_method": true, "net_moment_without_4f_moments_μB_per_formula_unit": 0.0, "dimensions_of_bonding": 3, "is_polar": false, "nearest_neighbours_Å": {"Fe–Si": 2.42, "Pr–Fe": 3.06}, "neighbours": {"Pr": "4 Fe at 3.06 Å, 6 Si (4 at 3.11, 1 at 3.45 and 1 at 3.47 Å) and 4 Pr at 3.84 Å", "Fe": "4 Si at 2.42 Å, 4 Fe at 2.95 Å and 4 Pr at 3.06 Å", "Si": "4 Fe at 2.42 Å and 6 Pr (4 at 3.11, 1 at 3.45 and 1 at 3.47 Å)"}, "shortest_distances_of_other_pairs_Å": {"Si–Si": 3.85}, "lowest_mixture_of_other_formulas": [{"formula": "PrSi", "space_group": "Pnma", "share_of_atoms": 0.667, "formation_energy_eV_per_atom": -0.808, "structure_is_from": "the Materials Project"}, {"formula": "Fe", "share_of_atoms": 0.333}], "energy_above_that_mixture_meV_per_atom": 70}, "structure": {"origin_choice": 2, "cell": {"a": 4.17, "c": 6.925}, "sites": [["Pr", "2c", 0.25, 0.25, 0.3226], ["Fe", "2a", 0.75, 0.25, 0], ["Si", "2c", 0.25, 0.25, 0.8214]], "relaxed_in": "r²SCAN", "before_relaxation": {"source": "a calculated one from the Materials Project", "space_group": "P4/nmm", "origin_choice": 2, "cell": {"a": 4.058, "c": 7.084}, "sites": [["Pr", "2c", 0.25, 0.25, 0.3095], ["Fe", "2a", 0.75, 0.25, 0], ["Si", "2c", 0.25, 0.25, 0.8457]]}}, "notes_on_the_results": {"notes": ["In its magnetic order, a distortion strains the crystal by up to 0.7%, which is averaged out in the structure that is given."]}, "run_times": {"relaxation_and_ground_state": ["The learned potential PET-OMat, first guess at the structure, which DFT may not use (6 atoms): 10 s on 4 vCPUs (AMD EPYC).", "Our DFT code, r²SCAN single point, 25 runs: from 6 s (6 atoms, 400 k-points, light settings) to 22 s (6 atoms, 384 k-points, spin-polarised, light settings) on 4 vCPUs (AMD EPYC), summing to 5.7 min.", "Our DFT code, r²SCAN single point, 14 runs (spin-polarised): from 9 s (12 atoms, 192 k-points, light settings) to 60 s (24 atoms, 96 k-points, light settings) on 16 vCPUs (AMD EPYC), summing to 4.6 min.", "Our DFT code, r²SCAN relaxation (6 atoms, 405 k-points, 5 steps): 11 s on 4 vCPUs (AMD EPYC).", "Our DFT code, r²SCAN relaxation, 10 runs (spin-polarised): from 7 s (6 atoms, 294 k-points, 2 steps) to 48 s (12 atoms, 160 k-points, 15 steps) on 16 vCPUs (AMD EPYC), summing to 3.8 min.", "Our DFT code, r²SCAN single point (6 atoms, 384 k-points, spin-polarised, light settings): 16 s on 4 vCPUs (AMD EPYC).", "Our DFT code, r²SCAN single point with band energies (12 atoms, 360 k-points, bands at 184 k-points, spin-polarised): 28 s on 16 vCPUs (AMD EPYC).", "Together these used 2.8 vCPU-hours."]}}